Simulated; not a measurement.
{"material": "amorphous Ge₂₄Ga₁₂Se₆₄", "nominal_atomic_percent": {"Ga": 12.0, "Ge": 24.0, "Se": 64.0}, "how_its_cells_were_made": "A learned potential (a NEP) cooled 6 melts of about 100 atoms (starting temperature 1200 K) at 0.7 K/ps, under 0.3 GPa, and another, PET-MAD, annealed them. VASP, in r²SCAN+rVV10 without spin, then relaxed each glass's atoms and volume at 0 K. The melts were cooled under a load, which was chosen to bring six trial glasses near their measured densities. So fast a quench leaves more disorder than a real glass has, and the composition may really crystallise or unmix.", "cell": "Number 2 of 6. One cell's values scatter about the glass's.", "atoms_in_the_cell": {"Ga": 12, "Ge": 24, "Se": 64}, "structure": {"method": "A learned potential's quench, last relaxed in r²SCAN+rVV10 by our DFT code.", "cubic_cell_side_angstrom": 14.117, "positions_angstrom": {"Ga": [[13.76, 2.45, 3.78], [5.88, 10.0, 5.68], [13.26, 5.59, 4.95], [4.41, 3.33, 4.8], [2.09, 8.72, 1.43], [4.99, 14.06, 6.07], [12.61, 8.1, 7.98], [9.04, 0.78, 12.63], [10.65, 0.46, 2.19], [3.34, 2.63, 10.83], [6.89, 6.43, 6.07], [10.11, 3.36, 4.27]], "Ge": [[8.36, 3.58, 1.25], [10.15, 7.57, 4.79], [7.87, 9.06, 8.38], [6.11, 8.41, 11.46], [7.95, 9.78, 0.04], [10.28, 2.12, 9.69], [2.42, 8.05, 11.09], [11.53, 0.1, 5.41], [13.67, 11.81, 7.43], [7.07, 3.73, 11.27], [1.21, 13.51, 10.5], [12.81, 9.23, 5.12], [4.72, 0.24, 2.69], [11.38, 9.2, 10.91], [10.18, 11.86, 0.11], [4.41, 7.32, 3.72], [1.59, 5.13, 2.58], [7.37, 0.99, 9.3], [7.76, 6.2, 13.79], [14.01, 6.25, 10.79], [13.81, 2.64, 10.27], [3.69, 11.1, 3.97], [3.28, 0.51, 13.44], [1.63, 11.46, 0.05]], "Se": [[6.68, 10.53, 12.31], [1.76, 6.52, 9.35], [9.95, 13.18, 4.0], [7.97, 7.52, 4.12], [10.55, 2.52, 11.99], [6.35, 4.32, 0.13], [4.26, 7.18, 12.31], [2.68, 13.05, 3.15], [3.59, 10.24, 0.26], [7.94, 6.86, 11.52], [2.4, 8.99, 3.86], [8.42, 6.83, 7.92], [9.43, 10.12, 9.82], [5.03, 3.96, 9.94], [0.06, 10.07, 1.08], [10.26, 1.97, 6.18], [10.31, 9.44, 13.75], [6.77, 7.94, 0.94], [13.66, 0.17, 4.39], [11.59, 12.86, 7.41], [8.27, 3.21, 8.84], [11.81, 6.73, 9.76], [9.63, 12.66, 12.1], [8.29, 11.56, 1.58], [4.89, 7.82, 6.21], [0.05, 7.51, 6.24], [0.05, 11.13, 5.17], [6.25, 4.14, 6.18], [7.87, 10.68, 6.68], [13.69, 6.32, 2.74], [10.89, 9.15, 6.6], [11.59, 2.73, 2.48], [1.03, 11.29, 11.64], [8.58, 1.16, 0.88], [5.81, 13.69, 8.34], [11.54, 8.72, 3.2], [6.79, 1.15, 11.65], [13.53, 10.04, 9.05], [3.52, 14.06, 11.05], [4.0, 11.53, 6.31], [1.38, 13.2, 8.15], [1.12, 2.9, 1.98], [1.23, 13.79, 0.17], [6.46, 13.85, 4.2], [13.45, 0.54, 11.38], [3.32, 1.62, 6.08], [2.74, 6.42, 0.95], [2.94, 10.35, 10.56], [5.59, 8.94, 9.24], [2.89, 5.37, 4.62], [0.41, 7.93, 12.37], [0.02, 3.62, 5.79], [9.46, 14.04, 9.19], [12.2, 2.85, 8.52], [4.65, 2.58, 2.5], [12.02, 13.08, 0.89], [1.69, 2.72, 9.09], [13.75, 4.29, 12.04], [5.21, 13.72, 0.39], [7.9, 3.71, 3.53], [5.77, 10.29, 3.28], [2.98, 2.81, 13.19], [10.91, 5.44, 5.57], [9.83, 5.28, 0.37]]}}, "density": {"method": "The volume that VASP's r²SCAN+rVV10 gave after the learned potential's quench.", "known_error": "It was about 4% under the measured density in 32 chalcogenide glasses and films.", "g_per_cm3": 4.51}, "thermal_conductivity": {"method": "Calculated by the harmonic theory of Allen and Feldman, in r²SCAN+rVV10 without spin, by our plane-wave PAW DFT code. That relaxed the cell's atoms again at its volume, to 0.003 eV/Å, and found its force constants by perturbation theory, at 420 eV and Γ. They were interpolated to 4×4×4 wavevectors, with the long-ranged forces of the Born charges. A mode's diffusivity sums its couplings to the others by the heat flux, and we gave that sum's delta function a Gaussian's standard deviation of 0.44 meV, which is four spacings of the lower half of the modes. The modes have Bose–Einstein statistics, and the structure is frozen at every temperature. Anharmonicity, the long free paths of sound waves, any electrons' heat and a film's interfaces are left out.", "known_error": "It usually reads low, and it failed its check on changes. For about 35 chalcogenide glasses and films at room temperature, it gave a median of about 0.75 of the measured value, and 0.6 to 1.15 for eight in ten. Most bulk selenides read about 0.7, as did Ge₂Sb₂Te₅, the best-measured film, while one laboratory's films and two Te-rich glasses mostly read high. It followed the changes among bulk Ge–Ga–Se glasses, but among like tellurides it did worse than assuming none. Other temperatures are unchecked, and many such glasses soften or crystallise below 600 K.", "at_300_k_w_per_m_k": 0.204, "along_x_y_and_z_at_300_k_w_per_m_k": [0.183, 0.23, 0.198], "by_temperature_w_per_m_k": {"100 K": 0.176, "150 K": 0.191, "200 K": 0.198, "250 K": 0.202, "300 K": 0.204, "400 K": 0.206, "500 K": 0.207, "600 K": 0.207}}, "dielectric_response": {"method": "Perturbation theory in r²SCAN+rVV10 by our DFT code, on one shifted k-point, with the ions' part from the harmonic modes at Γ. One soft mode can dominate that part in a cell.", "known_error": "These weren't checked against measurements, and defect levels in a quenched cell's gap can inflate them. In 99 chalcogenide cells the electronic constant was a median 6% above that of a method in VASP, and the static one 9%.", "electronic_dielectric_constant": 6.92, "static_dielectric_constant": 10.8, "mean_born_charges_e": {"Ga": 2.45, "Ge": 2.45, "Se": -1.38}}, "run_times": ["r²SCAN+rVV10 relaxation, perturbation theory with a field and Allen–Feldman sums in our DFT code (100 atoms): 3,248 s on 16 vCPUs (AMD EPYC)."]}